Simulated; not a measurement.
{"formula": "CdGeAsP", "space_group": "Cc", "property": "lattice thermal conductivity", "of": {"temperature_K": 600}, "method": {"name": "the phonons' Boltzmann equation with three-phonon, four-phonon and isotope scattering, and wave-like tunnelling between branches, on forces from r²SCAN", "program": "The DFT code, phono3py 4.13 and FourPhonon 1.3, with our own scripts for the force constants", "known_error": "In our test of r²SCAN near 300 K on 44 crystals that are bonded in three dimensions, it lay typically 13% above single crystals' measured values and 50% above polycrystals', and one in ten was off by a factor of 2."}, "notes": ["As and P are ordered here on sites with like surroundings, over which a real sample may mix them at random. The conductivity is the ordered model's. Scattering by disorder is left out, so the disordered alloy's may be several times lower, above all where it mixes unlike masses.", "The conductivity is a mean over directions, for the perfect lattice as it is at 0 K, whether or not that survives to this temperature.", "The force constants were fitted to the forces in 178 randomly displaced supercells, with Born charges found by perturbation theory with r²SCAN.", "The strongest bonds set the cubic forces' share, which says little of a loosely held atom.", "The carriers' medians are weighted by the heat that each mode carries, and that of the free path needn't be the product of the other two. These medians follow whichever modes still carry the heat, so more scattering can raise them.", "Branches are counted from the lowest at each wavevector.", "The phonons' mesh has 1,458 wavevectors, and a listed mode's share of the heat is that of all its equivalent wavevectors together. The modes nearest Γ also stand for the longer waves that the mesh misses, so their shares, and those of the lowest frequencies, depend on the mesh. The four-phonon rates are sampled at random, so the lifetime and share of a mode that is scattered mostly that way can be far off.", "Tunnelling between branches is in the conductivity, and is left out of the shares of the heat and of the medians.", "Wavevectors q are in the reciprocal axes of the conventional cell. After ≡ comes the shortest equivalent one."], "structure": {"cell": {"a": 8.302, "b": 8.304, "c": 6.871, "beta": 126.49}, "sites": [["Cd", "4a", 0, 0.1343, 0], ["Ge", "4a", 0.0128, 0.3795, 0.5005], ["As", "4a", 0.1481, 0.1378, 0.7493], ["P", "4a", 0.1182, 0.3931, 0.2513]], "relaxed_in": "r²SCAN", "starting_structure": "a calculated one from the Open Quantum Materials Database"}, "values": {"conductivity_W_per_m_K": 3.8, "conductivity_by_axis_W_per_m_K": {"a": 3.8, "b": 3.5, "c": 3.8}, "principal_conductivities_W_per_m_K": [3.5, 3.7, 4.1], "isotopically_pure_conductivity_W_per_m_K": 3.8, "conductivity_in_100_nm_grains_W_per_m_K": 1.9, "conductivity_by_axis_within_one_100_nm_grain_W_per_m_K": {"a": 1.9, "b": 1.8, "c": 1.9}, "frequency_below_which_heat_is_carried_in_100_nm_grains_cm-1": {"50%": 46, "90%": 124}, "percent_of_heat_by_the_lowest_three_branches_in_100_nm_grains": 62, "lattice_thermal_diffusivity_mm2_per_s": 2.2, "isochoric_heat_capacity_MJ_per_m3_K": 1.7, "heat_carriers": {"median_free_path_nm": 110, "median_speed_km_per_s": 2.4, "median_lifetime_ps": 41, "percent_of_heat_capacity_that_carries_half_the_heat": 0.27}, "frequency_below_which_heat_is_carried_cm-1": {"50%": 33, "90%": 89}, "percent_of_heat_by_frequency_cm-1": {"0 to 20": 24, "20 to 40": 43, "40 to 60": 14, "60 to 80": 8, "80 to 100": 3, "100 to 120": 3, "120 to 140": 3, "over 140": 3}, "percent_of_heat_by_branch": {"1": 30, "2": 28, "3": 22, "4": 2, "5": 5, "6": 2, "7 to 24": 11}, "modes_that_carry_the_most_heat": [{"branch": 3, "at": "q = (1/9, 1/9, 0)", "equivalent_wavevectors": 4, "frequency_cm-1": 33, "speed_km_per_s": 4.5, "lifetime_ps": 60, "percent_of_heat": 3.2}, {"branch": 2, "at": "q = (1/9, 0, 0)", "equivalent_wavevectors": 2, "frequency_cm-1": 14, "speed_km_per_s": 2.5, "lifetime_ps": 300, "percent_of_heat": 2.9}, {"branch": 3, "at": "q = (1/9, 1/9, −1/9)", "equivalent_wavevectors": 4, "frequency_cm-1": 34, "speed_km_per_s": 4.4, "lifetime_ps": 58, "percent_of_heat": 2.9}, {"branch": 3, "at": "q = (1/9, 0, 0)", "equivalent_wavevectors": 2, "frequency_cm-1": 28, "speed_km_per_s": 4.9, "lifetime_ps": 72, "percent_of_heat": 2.8}, {"branch": 1, "at": "q = (1/9, 1/9, −1/9)", "equivalent_wavevectors": 4, "frequency_cm-1": 16, "speed_km_per_s": 2.8, "lifetime_ps": 140, "percent_of_heat": 2.7}, {"branch": 1, "at": "q = (1/9, 1/9, 0)", "equivalent_wavevectors": 4, "frequency_cm-1": 16, "speed_km_per_s": 2.7, "lifetime_ps": 130, "percent_of_heat": 2.5}, {"branch": 3, "at": "q = (0, 1/9, 0)", "equivalent_wavevectors": 2, "frequency_cm-1": 21, "speed_km_per_s": 4.7, "lifetime_ps": 92, "percent_of_heat": 2.5}, {"branch": 3, "at": "q = (0, 0, 1/9)", "equivalent_wavevectors": 2, "frequency_cm-1": 28, "speed_km_per_s": 4.0, "lifetime_ps": 92, "percent_of_heat": 2.3}], "heat_capacity_weighted_anharmonic_linewidth_percent_of_frequency": 2.4, "cubic_forces_at_classical_thermal_displacements_percent_of_harmonic": 24, "four_phonon_percent_of_heat_carrying_phonons_scattering": 19, "tunnelling_percent_of_conductivity": 2}, "ground_state": {"method": "r²SCAN", "program": "dft", "energy_above_hull_meV_per_atom": 3, "magnetic_order": "none"}, "notes_on_the_results": {"notes": ["The direction of the lowest principal value lies along b.", "The conductivity would be 27% higher without four-phonon scattering, and 1% lower in the relaxation-time approximation.", "Our own correction for the longest sound waves, which phono3py's mesh samples poorly, gives 17% of the conductivity.", "The grains' walls are taken to scatter every phonon. The conductivity in grains includes 0.08 W/(m K) of tunnelling, which was calculated again with the walls' scattering added to the modes' widths. The values by axis within one grain include tunnelling.", "By the fitted force constants, the lowest optical mode at Γ is 54 cm⁻¹, moving the atoms mostly along a, with 69% of its kinetic energy on Cd and 20% on As; and the lowest mode of the waves that double the cell, at the zone-boundary point q = (1, 0, 0) ≡ (0, 1, 0), is 45 cm⁻¹, with 68% of its kinetic energy on Cd and 27% on As. A mode can be low because its atoms are heavy, so these shares needn't show which atom is held most loosely.", "A separate calculation of its harmonic spectrum, by frozen waves, found no imaginary mode at its own wavevectors.", "The remaining notes are on the crystal's structure and ground state.", "At its size, the gap in r²SCAN is typically 20 to 40% too narrow, by our tests, and can be under half the real one."]}, "run_times": {"this_property": ["Drawing of randomly displaced supercells: 2 s on 4 vCPUs (AMD EPYC).", "r²SCAN single point, 84 runs: from 7 s (32 atoms, 12 k-points) to 28 s (40 atoms, 16 k-points) on 16 vCPUs (AMD EPYC), summing to 17 min.", "r²SCAN single point, 98 runs: from 11 s (24 atoms, 9 k-points) to 38 s (40 atoms, 6 k-points) on 4 vCPUs (AMD EPYC), summing to 36 min.", "r²SCAN DFPT permittivity and Born charges with their ground state (8 atoms, 200 k-points, further k-points of its own for the field's response): 3.7 min on 16 vCPUs (AMD EPYC).", "phono3py and FourPhonon, phonon Boltzmann transport with three-phonon scattering and randomly sampled four-phonon processes, after a fit of force constants to given forces (8 atoms, 1,458 three-phonon q-points): 4.4 min on 16 vCPUs (Intel Xeon).", "Together these used 9.2 vCPU-hours."]}}